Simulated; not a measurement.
{"formula": "C12H11NO2S2", "space_group": "P-1", "property": "electric field gradients and quadrupole couplings", "method": {"name": "r²SCAN+rVV10", "program": "dft", "known_error": "In our tests on 74 crystals, 83 quadrupole couplings of various elements lay typically 10% from the measured ones, and within 25% four times in five, though small ones can be far off."}, "notes": ["The gradients are for atoms at rest. Vzz is the tensor's principal value of largest size. A coupling is the size of eQVzz/h, for the isotope's tabulated quadrupole moment Q (Stone, IAEA, INDC(NDS)-0833, 2021). A site's number counts its element's sites in the structure's order.", "Our tests had no ²H, and no ¹⁴N in a molecule. Where water or a CH₃, NH₃ or NH₄ group turns, a measured coupling is an average, and can be far smaller.", "The remaining notes are on the crystal's structure and ground state.", "In a crystal of molecules, the gap in r²SCAN+rVV10 was typically 35 to 45% narrower than by G₀W₀ in our tests."], "caution": "Some of these results are doubtful; see the notes after them.", "values": {"sites": {"C1": {"Vzz_1e21_V_per_m2": -2.07, "asymmetry": 0.11}, "C2": {"Vzz_1e21_V_per_m2": 1.04, "asymmetry": 0.69}, "C3": {"Vzz_1e21_V_per_m2": 2.12, "asymmetry": 0.77}, "C4": {"Vzz_1e21_V_per_m2": -4.98, "asymmetry": 0.97}, "C5": {"Vzz_1e21_V_per_m2": 2.92, "asymmetry": 0.24}, "C6": {"Vzz_1e21_V_per_m2": -3.45, "asymmetry": 0.49}, "C7": {"Vzz_1e21_V_per_m2": 1.83, "asymmetry": 0.26}, "C8": {"Vzz_1e21_V_per_m2": 1.17, "asymmetry": 0.2}, "C9": {"Vzz_1e21_V_per_m2": 1.88, "asymmetry": 0.54}, "C10": {"Vzz_1e21_V_per_m2": 1.8, "asymmetry": 0.28}, "C11": {"Vzz_1e21_V_per_m2": -3.43, "asymmetry": 0.57}, "C12": {"Vzz_1e21_V_per_m2": 2.39, "asymmetry": 0.07}, "H1": {"Vzz_1e21_V_per_m2": 2.58, "asymmetry": 0.06, "isotope": "2H", "quadrupole_coupling_size_MHz": 0.178, "highest_NQR_line_MHz": 0.137}, "H2": {"Vzz_1e21_V_per_m2": 2.91, "asymmetry": 0.07, "isotope": "2H", "quadrupole_coupling_size_MHz": 0.201, "highest_NQR_line_MHz": 0.154}, "H3": {"Vzz_1e21_V_per_m2": 2.6, "asymmetry": 0.07, "isotope": "2H", "quadrupole_coupling_size_MHz": 0.18, "highest_NQR_line_MHz": 0.138}, "H4": {"Vzz_1e21_V_per_m2": 2.74, "asymmetry": 0.03, "isotope": "2H", "quadrupole_coupling_size_MHz": 0.189, "highest_NQR_line_MHz": 0.143}, "H5": {"Vzz_1e21_V_per_m2": 2.72, "asymmetry": 0.03, "isotope": "2H", "quadrupole_coupling_size_MHz": 0.188, "highest_NQR_line_MHz": 0.142}, "H6": {"Vzz_1e21_V_per_m2": 2.89, "asymmetry": 0.06, "isotope": "2H", "quadrupole_coupling_size_MHz": 0.199, "highest_NQR_line_MHz": 0.152}, "H7": {"Vzz_1e21_V_per_m2": 2.88, "asymmetry": 0.1, "isotope": "2H", "quadrupole_coupling_size_MHz": 0.199, "highest_NQR_line_MHz": 0.154}, "H8": {"Vzz_1e21_V_per_m2": 2.78, "asymmetry": 0.03, "isotope": "2H", "quadrupole_coupling_size_MHz": 0.192, "highest_NQR_line_MHz": 0.145}, "H9": {"Vzz_1e21_V_per_m2": 2.71, "asymmetry": 0.02, "isotope": "2H", "quadrupole_coupling_size_MHz": 0.187, "highest_NQR_line_MHz": 0.142}, "H10": {"Vzz_1e21_V_per_m2": 2.9, "asymmetry": 0.09, "isotope": "2H", "quadrupole_coupling_size_MHz": 0.201, "highest_NQR_line_MHz": 0.155}, "H11": {"Vzz_1e21_V_per_m2": 2.82, "asymmetry": 0.04, "isotope": "2H", "quadrupole_coupling_size_MHz": 0.195, "highest_NQR_line_MHz": 0.148}, "O1": {"Vzz_1e21_V_per_m2": 16.9, "asymmetry": 0.93, "isotope": "17O", "quadrupole_coupling_size_MHz": 10.5, "highest_NQR_line_MHz": 2.8}, "O2": {"Vzz_1e21_V_per_m2": 17.0, "asymmetry": 0.96, "isotope": "17O", "quadrupole_coupling_size_MHz": 10.5, "highest_NQR_line_MHz": 2.8}, "N": {"Vzz_1e21_V_per_m2": 6.57, "asymmetry": 0.99, "isotope": "14N", "quadrupole_coupling_size_MHz": 3.24, "highest_NQR_line_MHz": 3.24}, "S1": {"Vzz_1e21_V_per_m2": -22.9, "asymmetry": 0.78, "isotope": "33S", "quadrupole_coupling_size_MHz": 38.3, "highest_NQR_line_MHz": 21.0}, "S2": {"Vzz_1e21_V_per_m2": 20.9, "asymmetry": 0.57, "isotope": "33S", "quadrupole_coupling_size_MHz": 35.2, "highest_NQR_line_MHz": 18.5}}}, "structure": {"cell": {"a": 6.504, "b": 7.577, "c": 11.847, "alpha": 87.83, "beta": 91.27, "gamma": 71.13}, "sites": [["C", "2i", 0.0191, 0.4458, 0.3192], ["C", "2i", 0.1928, 0.4545, 0.257], ["C", "2i", 0.2074, 0.6372, 0.2529], ["C", "2i", 0.2125, 0.9489, 0.9132], ["C", "2i", 0.2995, 0.6653, 0.5776], ["C", "2i", 0.2995, 0.2114, 0.9118], ["C", "2i", 0.3033, 0.3907, 0.9213], ["C", "2i", 0.3794, 0.8286, 0.5491], ["C", "2i", 0.3774, 0.6918, 0.1961], ["C", "2i", 0.3855, 0.8747, 0.205], ["C", "2i", 0.4513, 0.083, 0.8493], ["C", "2i", 0.4676, 0.437, 0.8657], ["H", "2i", 0.0818, 0.9454, 0.8547], ["H", "2i", 0.1852, 0.4917, 0.9695], ["H", "2i", 0.2417, 0.8449, 0.9831], ["H", "2i", 0.2619, 0.9332, 0.4935], ["H", "2i", 0.2624, 0.6036, 0.501], ["H", "2i", 0.269, 0.9742, 0.2546], ["H", "2i", 0.3026, 0.3353, 0.218], ["H", "2i", 0.4078, 0.8946, 0.6257], ["H", "2i", 0.4175, 0.5575, 0.6312], ["H", "2i", 0.4745, 0.5769, 0.8718], ["H", "2i", 0.5326, 0.7793, 0.506], ["O", "2i", 0.1593, 0.1316, 0.9578], ["O", "2i", 0.4089, 0.9179, 0.8523], ["N", "2i", 0.0543, 0.764, 0.3072], ["S", "2i", 0.0517, 0.7522, 0.6548], ["S", "2i", 0.1098, 0.3356, 0.6342]], "relaxed_in": "r²SCAN+rVV10", "starting_structure": "a measured one from the Crystallography Open Database"}, "ground_state": {"method": "r²SCAN+rVV10", "program": "dft", "energy_above_hull_meV_per_atom": 239, "magnetic_order": "none"}, "notes_on_the_results": {"notes": ["By Löwdin's projections, N's p orbital along the axis of Vzz holds 1.09 electrons, and the two across it 1.45 each on average. These counts move charge from anions to cations, so they compare only between sites with like neighbours, and to about 0.03 electron. In our tests such counts followed large changes of a gradient, but not always those of about 10%.", "Where the asymmetry is near 1, Vzz's sign and axis say little.", "The remaining notes are on the crystal's structure and ground state.", "Its volume ends 6% smaller than in the measured structure from which it began. The calculation leaves out thermal and zero-point expansion."]}, "run_times": {"this_property": ["r²SCAN+rVV10 single point with electric field gradients (56 atoms, 80 k-points): 24 s on 16 vCPUs (AMD EPYC).", "r²SCAN+rVV10 single point (56 atoms, 80 k-points): 40 s on 16 vCPUs (AMD EPYC).", "Together these used 17 vCPU-minutes."]}}